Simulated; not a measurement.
{"series": "A molecule breaks one of a surface atom's bonds (the etchant: HF; the proton's relay: NH₃; the surface: β-Si₃N₄(0001) with 6.0 NH₂ and 6.0 NH per nm²; the site: 1; the bond: to *N (a back bond); the atom's bonds to the solid: 3)", "what_changes": "the atom's end groups", "about": "These values are gathered from the members' own records, and the series may have further members that aren't given here. A pair of members is compared in the methods that have both. The methods disagree on it if two put it in opposite orders, each by more than any stated margin, and it's otherwise too close to tell if one is within that margin. Signs are counted likewise. A percentage is null where the mean size is within the margin. Agreement between methods doesn't show that they're right.", "quantities": [{"quantity": "the barrier from the lowest earlier minimum on the surface to the saddle, in eV", "methods_and_checks": ["Plane-wave PAW DFT on slabs in the DFT code, with no zero-point terms. A learned potential proposed the structures, r²SCAN+rVV10 converged them, and any other method is a single point on those. Where 17 saddles from the same search were set against experiments, mostly for small molecules on silicon and metals, r²SCAN+rVV10's energy from the gas was off by 0.38 eV on average (70% of their mean size), and too low in 16. Against seven measured activation energies of eliminations from silanes, halodisilanes and germanes in the gas, r²SCAN+rVV10 with zero-point terms was off by 0.18 eV on average (8%), and missed our mark on the changes between like reactions (0.28 eV off, or about 100% of their mean size). On those molecules ωB97M-V (7%) and CCSD(T) (5%) met our marks. The highest step of one atom's removal didn't predict the measured activation energies of eight whole etches of Si and SiO₂, and missed our mark. Three of those, all by halogens or their atoms, had a stage for which no path to a stable product was found, and the other five were off by 0.8 eV on average (about 80%). RPBE has no dispersion term, so can put a state that dispersion binds, as it does a large adsorbed molecule, far too high. The methods' agreement is therefore also counted without it. A value “on a cluster” is a hybrid's on the slab, corrected to the named method on a cluster that is cut from it, and so isn't independent of that hybrid's."], "members": [{"member": "(NH₂)", "note": "Its own record lists a doubt.", "r²SCAN+rVV10": 1.69, "CCSD(T) on a cluster": 1.78, "HSE06-D3(BJ)": 1.85, "rev-vdW-DF2": 1.67, "RPBE": 2.03, "ωB97M-V": 1.68}, {"member": "F", "note": "Its own record lists a doubt. Its path starts with one bond already parted, for which no saddle was located. In its adsorbed complex a proton is shared or has passed to a base.", "r²SCAN+rVV10": 1.25, "HSE06-D3(BJ)": 1.31, "rev-vdW-DF2": 1.29, "RPBE": 1.39, "ωB97M-V": 1.17}]}, {"quantity": "the largest rise on the whole way from the reactants to the products, any desorption included, in eV", "methods_and_checks": ["Plane-wave PAW DFT on slabs in the DFT code, with no zero-point terms. A learned potential proposed the structures, r²SCAN+rVV10 converged them, and any other method is a single point on those. Where 17 saddles from the same search were set against experiments, mostly for small molecules on silicon and metals, r²SCAN+rVV10's energy from the gas was off by 0.38 eV on average (70% of their mean size), and too low in 16. Against seven measured activation energies of eliminations from silanes, halodisilanes and germanes in the gas, r²SCAN+rVV10 with zero-point terms was off by 0.18 eV on average (8%), and missed our mark on the changes between like reactions (0.28 eV off, or about 100% of their mean size). On those molecules ωB97M-V (7%) and CCSD(T) (5%) met our marks. The highest step of one atom's removal didn't predict the measured activation energies of eight whole etches of Si and SiO₂, and missed our mark. Three of those, all by halogens or their atoms, had a stage for which no path to a stable product was found, and the other five were off by 0.8 eV on average (about 80%). RPBE has no dispersion term, so can put a state that dispersion binds, as it does a large adsorbed molecule, far too high. The methods' agreement is therefore also counted without it. A value “on a cluster” is a hybrid's on the slab, corrected to the named method on a cluster that is cut from it, and so isn't independent of that hybrid's."], "members": [{"member": "(NH₂)", "note": "Its own record lists a doubt. It includes the relay's own desorption. In r²SCAN+rVV10 its surface after the step lies 0.96 eV above the lowest product found, so a better way to the gas may need up to that much less.", "r²SCAN+rVV10": 1.78, "CCSD(T) on a cluster": 1.78, "HSE06-D3(BJ)": 1.88, "rev-vdW-DF2": 1.91, "RPBE": 2.05, "ωB97M-V": 1.71}, {"member": "F", "note": "Its own record lists a doubt. Its path starts with one bond already parted, for which no saddle was located. In its adsorbed complex a proton is shared or has passed to a base. In r²SCAN+rVV10 its surface after the step lies 0.35 eV above the lowest product found, so a better way to the gas may need up to that much less.", "r²SCAN+rVV10": 1.26, "HSE06-D3(BJ)": 1.32, "rev-vdW-DF2": 1.4, "RPBE": 1.39, "ωB97M-V": 1.17}]}, {"quantity": "the saddle's energy from the gas, in eV", "methods_and_checks": ["Plane-wave PAW DFT on slabs in the DFT code, with no zero-point terms. A learned potential proposed the structures, r²SCAN+rVV10 converged them, and any other method is a single point on those. Where 17 saddles from the same search were set against experiments, mostly for small molecules on silicon and metals, r²SCAN+rVV10's energy from the gas was off by 0.38 eV on average (70% of their mean size), and too low in 16. Against seven measured activation energies of eliminations from silanes, halodisilanes and germanes in the gas, r²SCAN+rVV10 with zero-point terms was off by 0.18 eV on average (8%), and missed our mark on the changes between like reactions (0.28 eV off, or about 100% of their mean size). On those molecules ωB97M-V (7%) and CCSD(T) (5%) met our marks. The highest step of one atom's removal didn't predict the measured activation energies of eight whole etches of Si and SiO₂, and missed our mark. Three of those, all by halogens or their atoms, had a stage for which no path to a stable product was found, and the other five were off by 0.8 eV on average (about 80%). RPBE has no dispersion term, so can put a state that dispersion binds, as it does a large adsorbed molecule, far too high. The methods' agreement is therefore also counted without it. A value “on a cluster” is a hybrid's on the slab, corrected to the named method on a cluster that is cut from it, and so isn't independent of that hybrid's."], "members": [{"member": "(NH₂)", "note": "Its own record lists a doubt.", "CCSD(T) on a cluster": 0.76, "HSE06-D3(BJ)": 0.68, "rev-vdW-DF2": 0.51, "RPBE": 1.37, "ωB97M-V": 0.61}, {"member": "F", "note": "Its own record lists a doubt. Its path starts with one bond already parted, for which no saddle was located. In its adsorbed complex a proton is shared or has passed to a base.", "r²SCAN+rVV10": 0.0, "CCSD(T) on a cluster": 0.24, "HSE06-D3(BJ)": 0.19, "rev-vdW-DF2": 0.12, "RPBE": 0.93, "ωB97M-V": 0.11}]}, {"quantity": "the adsorption energy, in eV", "methods_and_checks": ["Plane-wave PAW DFT on slabs in the DFT code, with no zero-point terms. A learned potential proposed the structures, r²SCAN+rVV10 converged them, and any other method is a single point on those. Where 17 saddles from the same search were set against experiments, mostly for small molecules on silicon and metals, r²SCAN+rVV10's energy from the gas was off by 0.38 eV on average (70% of their mean size), and too low in 16. Against seven measured activation energies of eliminations from silanes, halodisilanes and germanes in the gas, r²SCAN+rVV10 with zero-point terms was off by 0.18 eV on average (8%), and missed our mark on the changes between like reactions (0.28 eV off, or about 100% of their mean size). On those molecules ωB97M-V (7%) and CCSD(T) (5%) met our marks. The highest step of one atom's removal didn't predict the measured activation energies of eight whole etches of Si and SiO₂, and missed our mark. Three of those, all by halogens or their atoms, had a stage for which no path to a stable product was found, and the other five were off by 0.8 eV on average (about 80%). RPBE has no dispersion term, so can put a state that dispersion binds, as it does a large adsorbed molecule, far too high. The methods' agreement is therefore also counted without it. A value “on a cluster” is a hybrid's on the slab, corrected to the named method on a cluster that is cut from it, and so isn't independent of that hybrid's."], "members": [{"member": "(NH₂)", "note": "Its own record lists a doubt.", "r²SCAN+rVV10": -1.23, "CCSD(T) on a cluster": -1.02, "HSE06-D3(BJ)": -1.17, "rev-vdW-DF2": -1.15, "RPBE": -0.65, "ωB97M-V": -1.07}, {"member": "F", "note": "Its own record lists a doubt. Its path starts with one bond already parted, for which no saddle was located. In its adsorbed complex a proton is shared or has passed to a base.", "r²SCAN+rVV10": -1.25, "HSE06-D3(BJ)": -1.12, "rev-vdW-DF2": -1.17, "ωB97M-V": -1.06}]}, {"quantity": "the reaction energy, in eV", "methods_and_checks": ["Plane-wave PAW DFT on slabs in the DFT code, with no zero-point terms. A learned potential proposed the structures, r²SCAN+rVV10 converged them, and any other method is a single point on those. Where 17 saddles from the same search were set against experiments, mostly for small molecules on silicon and metals, r²SCAN+rVV10's energy from the gas was off by 0.38 eV on average (70% of their mean size), and too low in 16. Against seven measured activation energies of eliminations from silanes, halodisilanes and germanes in the gas, r²SCAN+rVV10 with zero-point terms was off by 0.18 eV on average (8%), and missed our mark on the changes between like reactions (0.28 eV off, or about 100% of their mean size). On those molecules ωB97M-V (7%) and CCSD(T) (5%) met our marks. The highest step of one atom's removal didn't predict the measured activation energies of eight whole etches of Si and SiO₂, and missed our mark. Three of those, all by halogens or their atoms, had a stage for which no path to a stable product was found, and the other five were off by 0.8 eV on average (about 80%). RPBE has no dispersion term, so can put a state that dispersion binds, as it does a large adsorbed molecule, far too high. The methods' agreement is therefore also counted without it. A value “on a cluster” is a hybrid's on the slab, corrected to the named method on a cluster that is cut from it, and so isn't independent of that hybrid's."], "members": [{"member": "(NH₂)", "note": "Its own record lists a doubt. It's to the lowest product found, which is at another bond or site than the path. The path's own is +0.55 eV in r²SCAN+rVV10.", "r²SCAN+rVV10": -0.41, "CCSD(T) on a cluster": -0.22, "HSE06-D3(BJ)": -0.21, "rev-vdW-DF2": -0.27, "RPBE": 0.04, "ωB97M-V": -0.28}, {"member": "F", "note": "Its own record lists a doubt. In its adsorbed complex a proton is shared or has passed to a base. It's to the lowest product found, which is at another bond or site than the path. The path's own is +0.01 eV in r²SCAN+rVV10. ", "r²SCAN+rVV10": -0.34, "CCSD(T) on a cluster": -0.2, "HSE06-D3(BJ)": -0.13, "rev-vdW-DF2": -0.18, "RPBE": 0.13, "ωB97M-V": -0.24}], "agreement": {"margin": 0.03, "all methods but CCSD(T) on a cluster and RPBE": {"on_each_member's_sign": {"agree": 2, "disagree": 0}, "on_each_pair's_order": {"agree": 1, "disagree": 0}}, "all methods": {"on_each_member's_sign": {"agree": 0, "disagree": 2}, "on_each_pair's_order": {"agree": 0, "disagree": 0, "too_close_to_tell": 1}}, "HSE06-D3(BJ) against r²SCAN+rVV10": {"on_each_member's_sign": {"agree": 2, "disagree": 0}, "on_each_pair's_order": {"agree": 1, "disagree": 0}, "mean_difference": 0.205, "mean_absolute_difference_as_percent_of_the_mean_size": 54.7, "mean_absolute_difference_in_changes_between_members_as_percent_of_their_mean_size": 14.3}, "rev-vdW-DF2 against r²SCAN+rVV10": {"on_each_member's_sign": {"agree": 2, "disagree": 0}, "on_each_pair's_order": {"agree": 1, "disagree": 0}, "mean_difference": 0.15, "mean_absolute_difference_as_percent_of_the_mean_size": 40.0, "mean_absolute_difference_in_changes_between_members_as_percent_of_their_mean_size": 28.6}, "ωB97M-V against r²SCAN+rVV10": {"on_each_member's_sign": {"agree": 2, "disagree": 0}, "on_each_pair's_order": {"agree": 1, "disagree": 0}, "mean_difference": 0.115, "mean_absolute_difference_as_percent_of_the_mean_size": 30.7, "mean_absolute_difference_in_changes_between_members_as_percent_of_their_mean_size": 42.9}, "CCSD(T) on a cluster against r²SCAN+rVV10": {"on_each_member's_sign": {"agree": 2, "disagree": 0}, "on_each_pair's_order": {"agree": 0, "disagree": 0, "too_close_to_tell": 1}, "mean_difference": 0.165, "mean_absolute_difference_as_percent_of_the_mean_size": 44.0, "mean_absolute_difference_in_changes_between_members_as_percent_of_their_mean_size": 71.4}, "RPBE against r²SCAN+rVV10": {"on_each_member's_sign": {"agree": 0, "disagree": 2}, "on_each_pair's_order": {"agree": 1, "disagree": 0}, "mean_absolute_difference_as_percent_of_the_mean_size": 122.7, "mean_absolute_difference_in_changes_between_members_as_percent_of_their_mean_size": 28.6}}}]}